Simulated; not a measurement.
{"formula": "V3Ir", "space_group": "Pm-3n", "property": "core-level shift in X-ray photoemission", "of": {"line": "V 2p", "reference": "vanadium, in space group 229"}, "method": {"name": "r²SCAN without spin–orbit coupling, with a core electron lifted to the Fermi level on one atom in a supercell of 32 atoms, and the valence electrons relaxed (ΔSCF). Our own script subtracts the reference crystal's result", "program": "VASP 6.6.1", "known_error": "In our tests on 43 lines of metals it missed the measured shifts by 0.3 eV on average, and Pd's and Pt's in intermetallics were about 0.6 too high."}, "notes": ["A positive shift is a higher binding energy than the reference's. The initial-state part is from the level's depth in the ground state, and the screening part is positive where the hole is screened less well than in the reference. Satellites, vibrations and surfaces are left out.", "The level's depth is from the crystal's own cell, and the screening part from two runs of the supercell with the same settings, with the hole and without. There the hole's atom is a species of its own, and the others may have softer PAW files.", "The reference was calculated at its measured structure."], "caution": "The crystal's structure or ground state is in some doubt; see the notes after the results.", "structure": {"cell": {"a": 4.756}, "sites": [["V", "6c", 0.25, 0, 0.5], ["Ir", "2a", 0, 0, 0]], "relaxed_in": "r²SCAN", "starting_structure": "a measured one from the Crystallography Open Database"}, "values": {"binding_energy_from_the_fermi_level_eV": 512.74, "binding_energy_shift_eV": 0.64, "initial_state_part_eV": 0.56, "screening_part_eV": 0.08, "counted_from": "the Fermi level", "reference_counted_from": "the Fermi level"}, "ground_state": {"method": "r²SCAN", "program": "our DFT code", "energy_above_hull_meV_per_atom": 0, "magnetic_order": "none"}, "notes_on_the_results": {"notes": ["The remaining notes are on the crystal's structure and ground state.", "Learned potentials relaxed some other structures of this formula and put them higher, and DFT didn't calculate them, so one may still be lower."]}, "run_times": {"this_property": ["VASP, r²SCAN ground state with its core levels, 2 runs: 14 s (1 atom, 25×25×25 k-mesh) and 81 s (8 atoms, 864 k-points) on 16 vCPUs (AMD EPYC).", "VASP, r²SCAN ΔSCF core-level binding energy from a ground state and a core-hole run, 2 runs (4×4×4 k-mesh): 2.9 min (27 atoms) and 7.8 min (32 atoms) on 16 vCPUs (AMD EPYC).", "Together these used 3.3 vCPU-hours.", "Its runs, timed or not, include those on its reference."]}}